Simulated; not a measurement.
{"formula": "NaCoF3", "space_group": "Pnma", "property": "lattice thermal conductivity", "of": {"temperature_K": 300}, "method": {"name": "the phonons' Boltzmann equation with three-phonon, four-phonon and isotope scattering but none by spins, and wave-like tunnelling between branches, on forces from r²SCAN+U", "program": "The DFT code, phono3py 4.13 and FourPhonon 1.3, with our own scripts for the force constants", "known_error": "In our test of r²SCAN near 300 K on 7 crystals with such strongly damped phonons, it was typically a factor of 1.4 from the measured value, and mostly too low. None of those was a metal or a magnet, or held hydrogen."}, "notes": ["The conductivity is a mean over directions, for the perfect lattice as it is at 0 K, whether or not that survives to this temperature.", "The force constants were fitted to the forces in 70 randomly displaced supercells, with Born charges found by perturbation theory with PBEsol+U, on the crystal as relaxed in that, with a U of 3.32 eV on Co.", "The forces are those of the antiferromagnetic state that was calculated, at 0 K. Heat that the spins carry is left out, and so is their scattering of phonons. That scattering would lower the lattice's part, above all where the spins are disordered. In our test at 300 K, MnF₂, MnO and MnTe, and NiO and Fe₂O₃ with a U, came out at 0.7 to 1.4 times their measured conductivities, but Cr₂O₃ at 3.4 times.", "The strongest bonds set the cubic forces' share, which says little of a loosely held atom.", "The carriers' medians are weighted by the heat that each mode carries, and that of the free path needn't be the product of the other two. These medians follow whichever modes still carry the heat, so more scattering can raise them.", "Branches are counted from the lowest at each wavevector.", "The phonons' mesh has 315 wavevectors, and a listed mode's share of the heat is that of all its equivalent wavevectors together. The modes nearest Γ also stand for the longer waves that the mesh misses, so their shares, and those of the lowest frequencies, depend on the mesh. The four-phonon rates are sampled at random, so the lifetime and share of a mode that is scattered mostly that way can be far off.", "Tunnelling between branches is in the conductivity, and is left out of the shares of the heat and of the medians.", "An element's sites are numbered in the order in which the structure lists them.", "The heat capacity and the diffusivity too are the vibrations' alone.", "Wavevectors q are in the reciprocal axes of the conventional cell.", "The remaining notes are on the crystal's structure and ground state.", "In our tests on five chlorides and bromides, the gap in r²SCAN with a U was up to 1.5 eV too narrow. We have tested no fluoride, whose gap may be several eV too narrow.", "r²SCAN+U can choose the wrong magnetic order, or give one to a crystal that really has none."], "caution": "Some of these results are doubtful; see the notes after them.", "structure": {"cell": {"a": 5.612, "b": 7.722, "c": 5.406}, "sites": [["Na", "4c", 0.0615, 0.25, 0.4858], ["Co", "4a", 0, 0, 0], ["F", "4c", 0.4549, 0.25, 0.6135], ["F", "8d", 0.1971, 0.5568, 0.6931]], "relaxed_in": "r²SCAN+U (U = 2.3 eV on Co)", "starting_structure": "a measured one from the Crystallography Open Database"}, "values": {"conductivity_W_per_m_K": 2.6, "conductivity_by_axis_W_per_m_K": {"a": 2.5, "b": 2.7, "c": 2.6}, "isotopically_pure_conductivity_W_per_m_K": 2.6, "conductivity_in_100_nm_grains_W_per_m_K": 2.3, "conductivity_by_axis_within_one_100_nm_grain_W_per_m_K": {"a": 2.2, "b": 2.4, "c": 2.3}, "frequency_below_which_heat_is_carried_in_100_nm_grains_cm-1": {"50%": 74, "90%": 338}, "percent_of_heat_by_the_lowest_three_branches_in_100_nm_grains": 55, "lattice_thermal_diffusivity_mm2_per_s": 0.83, "isochoric_heat_capacity_MJ_per_m3_K": 3.11, "heat_carriers": {"median_free_path_nm": 7.3, "median_speed_km_per_s": 2.5, "median_lifetime_ps": 2.6, "percent_of_heat_capacity_that_carries_half_the_heat": 1.1}, "frequency_below_which_heat_is_carried_cm-1": {"50%": 64, "90%": 325}, "percent_of_heat_by_frequency_cm-1": {"0 to 50": 34, "50 to 100": 30, "100 to 150": 8, "150 to 200": 8, "200 to 250": 6, "250 to 300": 3, "300 to 350": 4, "350 to 400": 5, "over 400": 2}, "percent_of_heat_by_branch": {"1": 23, "2": 21, "3": 17, "4": 2, "5": 1, "6": 0, "7 to 60": 36}, "modes_that_carry_the_most_heat": [{"branch": 1, "at": "q = (0, 1/5, 0)", "equivalent_wavevectors": 2, "frequency_cm-1": 25, "speed_km_per_s": 2.8, "lifetime_ps": 34, "percent_of_heat": 3.4}, {"branch": 1, "at": "q = (0, 0, 1/9)", "equivalent_wavevectors": 2, "frequency_cm-1": 18, "speed_km_per_s": 2.5, "lifetime_ps": 55, "percent_of_heat": 3.3}, {"branch": 3, "at": "q = (1/7, 0, 0)", "equivalent_wavevectors": 2, "frequency_cm-1": 50, "speed_km_per_s": 5.8, "lifetime_ps": 6.3, "percent_of_heat": 2.6}, {"branch": 3, "at": "q = (0, 1/5, 0)", "equivalent_wavevectors": 2, "frequency_cm-1": 49, "speed_km_per_s": 5.5, "lifetime_ps": 6.6, "percent_of_heat": 2.5}, {"branch": 2, "at": "q = (0, 1/5, 1/9)", "equivalent_wavevectors": 4, "frequency_cm-1": 34, "speed_km_per_s": 2.9, "lifetime_ps": 14, "percent_of_heat": 2.4}, {"branch": 3, "at": "q = (0, 0, 1/9)", "equivalent_wavevectors": 2, "frequency_cm-1": 36, "speed_km_per_s": 5.1, "lifetime_ps": 9.8, "percent_of_heat": 2.4}, {"branch": 3, "at": "q = (1/7, 0, 1/9)", "equivalent_wavevectors": 4, "frequency_cm-1": 63, "speed_km_per_s": 5.5, "lifetime_ps": 3.6, "percent_of_heat": 2.2}, {"branch": 3, "at": "q = (1/7, 1/5, 0)", "equivalent_wavevectors": 4, "frequency_cm-1": 67, "speed_km_per_s": 5.2, "lifetime_ps": 3.7, "percent_of_heat": 2.1}], "heat_capacity_weighted_anharmonic_linewidth_percent_of_frequency": 5.2, "that_linewidth_without_four_phonon_scattering_percent": 3.4, "cubic_forces_at_classical_thermal_displacements_percent_of_harmonic": 25, "four_phonon_percent_of_heat_carrying_phonons_scattering": 21, "tunnelling_percent_of_conductivity": 30}, "ground_state": {"method": "r²SCAN+U", "program": "dft", "energy_above_hull_meV_per_atom": 0, "magnetic_order": "antiferromagnetic"}, "notes_on_the_results": {"notes": ["Those differ slightly, which adds to the error of any difference between the runs, and can by itself fail a check.", "The conductivity would be 23% higher without four-phonon scattering, and unchanged in the relaxation-time approximation.", "Our own correction for the longest sound waves, which phono3py's mesh samples poorly, gives 10% of the conductivity.", "The grains' walls are taken to scatter every phonon. The conductivity in grains includes 0.78 W/(m K) of tunnelling, which was calculated again with the walls' scattering added to the modes' widths. The values by axis within one grain include tunnelling.", "Tunnelling isn't calculated again for the mean values without four-phonon scattering and with one isotope of each element, but is held at 0.78 W/(m K).", "By the fitted force constants, the lowest optical mode at Γ is 76 cm⁻¹, with 47% of its kinetic energy on F (45% on F2), 34% on Co and 18% on Na; and the lowest mode of the waves that double the cell, at q = (0, 1/2, 0), is 56 cm⁻¹, moving the atoms mostly along c, with 43% of its kinetic energy on F (33% on F2 and 10% on F1), 41% on Co and 16% on Na. A mode can be low because its atoms are heavy, so these shares needn't show which atom is held most loosely.", "At 300 K its phonons are strongly damped. Heat then also shifts their frequencies, which is left out, and can change the value by a third or more.", "A separate calculation of its harmonic spectrum, by frozen waves, found no imaginary mode at its own wavevectors."]}, "run_times": {"this_property": ["Drawing of randomly displaced supercells: 2 s on 4 vCPUs (AMD EPYC).", "r²SCAN+U single point, 54 runs (spin-polarised): from 22 s (60 atoms, 6 k-points) to 7.2 min (100 atoms, 2×2×2 k-mesh) on 16 vCPUs (AMD EPYC), summing to 2.0 h.", "r²SCAN+U single point, with its SCF unconverged, 16 runs (spin-polarised): from 8.2 min (100 atoms, 4 k-points) to 22 min (100 atoms, 6 k-points) on 16 vCPUs (AMD EPYC), summing to 3.6 h.", "r²SCAN+U single point, 16 runs (spin-polarised): from 20 min (80 atoms, 2×2×2 k-mesh) to 39 min (100 atoms, 4 k-points) on 32 vCPUs (AMD EPYC), summing to 7.1 h.", "r²SCAN+U single point, 4 runs (spin-polarised): from 8.9 min (100 atoms, 4 k-points) to 29 min (80 atoms, 4 k-points) on 16 vCPUs (AMD EPYC), summing to 68 min.", "PBEsol+U single point, 4 runs (20 atoms, spin-polarised): from 8 s (24 k-points, light settings) to 13 s (36 k-points) on 4 vCPUs (AMD EPYC), summing to 41 s.", "PBEsol+U single point (20 atoms, 180 k-points, spin-polarised): 21 s on 16 vCPUs (AMD EPYC).", "PBEsol+U search for the lowest filling of the orbitals, 2 runs (20 atoms, 18 k-points, spin-polarised, light settings): 10 s to 3.2 min each on 4 vCPUs (AMD EPYC).", "PBEsol+U relaxation (20 atoms, 36 k-points, spin-polarised, 6 steps): 12 s on 16 vCPUs (AMD EPYC).", "PBEsol+U single point with band energies, 2 runs (20 atoms, 180 k-points, spin-polarised): 14 s (bands at 10 k-points) and 23 s (bands at 101 k-points) on 16 vCPUs (AMD EPYC).", "PBEsol+U DFPT permittivity and Born charges with their ground state (20 atoms, 36 k-points, further k-points of its own for the field's response, spin-polarised): 99 s on 16 vCPUs (AMD EPYC).", "phono3py and FourPhonon, phonon Boltzmann transport with three-phonon scattering and randomly sampled four-phonon processes, after a fit of force constants to given forces (20 atoms, 315 three-phonon q-points): 11 min on 16 vCPUs (AMD EPYC).", "Together these used 339 vCPU-hours."]}}